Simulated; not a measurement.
{"material": "amorphous Ge₁₉Ga₁₁Te₅₈Se₁₂", "nominal_atomic_percent": {"Ga": 11.0, "Ge": 19.0, "Se": 12.0, "Te": 58.0}, "how_its_cells_were_made": "A learned potential (a NEP) cooled 6 melts of about 100 atoms (starting temperature 1200 K) at 0.7 K/ps, under 0.3 GPa, and another, PET-MAD, annealed them. VASP, in r²SCAN+rVV10 without spin, then relaxed each glass's atoms and volume at 0 K. The melts were cooled under a load, which was chosen to bring six trial glasses near their measured densities. So fast a quench leaves more disorder than a real glass has, and the composition may really crystallise or unmix.", "cell": "Number 4 of 6. One cell's values scatter about the glass's.", "atoms_in_the_cell": {"Ga": 12, "Ge": 19, "Se": 12, "Te": 59}, "structure": {"method": "A learned potential's quench, last relaxed in r²SCAN+rVV10 by our DFT code.", "cubic_cell_side_angstrom": 15.088, "positions_angstrom": {"Ga": [[12.11, 13.26, 6.75], [8.26, 8.74, 12.77], [4.39, 10.48, 4.49], [0.43, 14.43, 2.04], [4.18, 8.71, 7.78], [1.89, 1.67, 11.74], [4.53, 12.51, 1.69], [1.42, 8.98, 10.28], [1.83, 7.85, 5.95], [6.94, 9.49, 1.5], [13.65, 6.85, 5.17], [13.95, 0.23, 8.4]], "Ge": [[12.83, 1.89, 1.12], [3.61, 6.67, 10.65], [10.24, 3.22, 13.82], [13.67, 11.31, 1.15], [0.52, 9.22, 13.8], [11.5, 9.35, 7.93], [4.65, 14.7, 13.56], [4.22, 2.08, 5.05], [10.43, 7.35, 6.81], [6.24, 3.41, 13.53], [10.35, 0.7, 4.09], [5.73, 3.96, 2.46], [7.3, 0.08, 11.04], [13.79, 1.0, 14.12], [12.92, 2.66, 11.25], [2.91, 1.18, 7.9], [10.81, 10.25, 14.74], [7.75, 8.87, 8.99], [8.69, 9.65, 4.83]], "Se": [[1.76, 5.57, 6.62], [1.22, 6.63, 10.59], [12.25, 13.8, 9.11], [4.55, 10.1, 2.09], [1.96, 1.91, 5.76], [13.82, 2.53, 9.05], [7.86, 8.1, 3.12], [4.54, 6.45, 8.48], [0.75, 10.55, 0.7], [6.45, 8.53, 14.42], [4.24, 8.24, 5.37], [1.9, 9.54, 7.91]], "Te": [[3.97, 9.2, 11.5], [5.76, 10.54, 8.66], [6.96, 0.13, 14.8], [2.15, 4.45, 1.25], [2.26, 11.86, 5.06], [10.44, 11.34, 3.27], [14.94, 4.58, 5.19], [4.91, 14.24, 11.01], [11.95, 4.25, 0.73], [0.11, 8.75, 4.3], [7.98, 1.85, 4.25], [9.63, 10.68, 9.1], [4.44, 1.63, 2.47], [9.8, 13.65, 5.49], [13.87, 12.79, 3.23], [7.15, 11.15, 13.21], [5.23, 0.47, 6.8], [3.21, 1.69, 14.05], [5.31, 4.46, 5.01], [12.03, 9.32, 1.83], [4.05, 4.78, 12.35], [12.45, 12.22, 14.13], [3.72, 12.44, 14.35], [8.69, 11.47, 0.82], [8.56, 13.86, 13.0], [6.66, 11.69, 5.13], [9.32, 3.91, 5.67], [8.34, 3.26, 8.29], [1.28, 14.13, 8.55], [0.28, 14.06, 14.51], [11.18, 6.93, 4.37], [8.23, 3.67, 1.74], [13.78, 6.23, 7.87], [11.16, 5.16, 8.04], [2.99, 8.45, 13.98], [14.99, 1.85, 2.56], [11.26, 4.57, 11.68], [6.78, 13.37, 2.81], [11.85, 2.29, 5.5], [12.07, 0.41, 12.25], [10.18, 1.21, 8.76], [0.54, 6.68, 1.54], [10.96, 0.11, 1.63], [3.25, 2.95, 9.93], [7.83, 2.57, 11.45], [13.06, 8.24, 9.68], [15.07, 10.62, 11.71], [8.31, 14.31, 8.85], [10.74, 8.31, 13.09], [13.79, 0.03, 5.74], [2.83, 13.91, 3.27], [1.23, 14.26, 11.33], [14.05, 7.19, 14.38], [7.82, 7.29, 6.92], [4.65, 5.61, 0.8], [14.98, 3.08, 12.92], [12.83, 10.78, 6.22], [8.27, 5.16, 14.27], [7.49, 7.15, 10.89]]}}, "density": {"method": "The volume that VASP's r²SCAN+rVV10 gave after the learned potential's quench.", "known_error": "It was about 4% under the measured density in 32 chalcogenide glasses and films.", "g_per_cm3": 5.17}, "thermal_conductivity": {"method": "Calculated by the harmonic theory of Allen and Feldman, in r²SCAN+rVV10 without spin, by our plane-wave PAW DFT code. That relaxed the cell's atoms again at its volume, to 0.003 eV/Å, and found its force constants by perturbation theory, at 420 eV and Γ. They were interpolated to 4×4×4 wavevectors, with the long-ranged forces of the Born charges. A mode's diffusivity sums its couplings to the others by the heat flux, and we gave that sum's delta function a Gaussian's standard deviation of 0.31 meV, which is four spacings of the lower half of the modes. The modes have Bose–Einstein statistics, and the structure is frozen at every temperature. Anharmonicity, the long free paths of sound waves, any electrons' heat and a film's interfaces are left out.", "known_error": "It usually reads low, and it failed its check on changes. For about 35 chalcogenide glasses and films at room temperature, it gave a median of about 0.75 of the measured value, and 0.6 to 1.15 for eight in ten. Most bulk selenides read about 0.7, as did Ge₂Sb₂Te₅, the best-measured film, while one laboratory's films and two Te-rich glasses mostly read high. It followed the changes among bulk Ge–Ga–Se glasses, but among like tellurides it did worse than assuming none. Other temperatures are unchecked, and many such glasses soften or crystallise below 600 K.", "at_300_k_w_per_m_k": 0.124, "along_x_y_and_z_at_300_k_w_per_m_k": [0.142, 0.092, 0.138], "by_temperature_w_per_m_k": {"100 K": 0.115, "150 K": 0.12, "200 K": 0.122, "250 K": 0.123, "300 K": 0.124, "400 K": 0.124, "500 K": 0.125, "600 K": 0.125}}, "dielectric_response": {"method": "Perturbation theory in r²SCAN+rVV10 by our DFT code, on one shifted k-point, with the ions' part from the harmonic modes at Γ. One soft mode can dominate that part in a cell.", "known_error": "These weren't checked against measurements, and defect levels in a quenched cell's gap can inflate them. In 99 chalcogenide cells the electronic constant was a median 6% above that of a method in VASP, and the static one 9%. In this cell, the program warned that the k-points may be too few for this response.", "electronic_dielectric_constant": 11.3, "static_dielectric_constant": 18.0, "mean_born_charges_e": {"Ga": 2.37, "Ge": 2.04, "Se": -1.91, "Te": -0.75}}, "run_times": ["r²SCAN+rVV10 relaxation, perturbation theory with a field and Allen–Feldman sums in our DFT code (102 atoms): 4,211 s on 16 vCPUs (AMD EPYC)."]}